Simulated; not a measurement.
{"formula": "SnS1.481Te0.519", "space_group": "P-3m1", "property": "random alloy", "of": {"alloy": "Sn(S1-xTex)2", "x": 0.259}, "method": {"name": "r²SCAN+rVV10 on a special quasirandom cell of 81 atoms, at 0 K and without the entropy of mixing; the gap is HSE06's without spin–orbit coupling, self-consistent on one k-point, plus what a dense mesh adds in the end members, and with degenerate band edges averaged", "program": "The DFT code, and icet 4.0 for the arrangement", "known_error": "In our tests on 27 semiconductors to which it gave under 1 eV, HSE06 missed the measured gap by 0.2 eV on average."}, "notes": ["The distances are means over each shared site's 3 nearest atoms."], "caution": "Some of these results are doubtful; see the notes after them.", "values": {"band_gap_eV": 0.96, "band_gap_with_spin_orbit_eV": null, "gap_type": null, "bowing_at_this_x_eV": null, "end_members_gaps_in_this_structure_eV": {"SnS2": 2.32}, "mixing_energy_meV_per_atom": 33.5, "interaction_parameter_eV_per_shared_site": 0.261, "formation_energy_eV_per_atom": -0.391, "density_g_per_cm3": 4.93, "volume_Å3_per_atom": 26.1, "volume_above_vegards_law_percent": 3.3, "mean_nearest_neighbour_distances_Å": {"Sn–S": 2.6, "Sn–Te": 2.89}}, "structure": {"cell": {"a": 3.776, "c": 6.34}, "sites": [["Sn", "1a", 0, 0, 0], [{"S": 0.741, "Te": 0.259}, "2d", "1/3", "2/3", 0.2427]], "relaxed_in": "r²SCAN+rVV10", "starting_structure": "one between the relaxed SnS2 and SnTe2, both begun in the structure of SnS2, which is a measured one from the Crystallography Open Database"}, "ground_state": {"method": "r²SCAN+rVV10", "program": "dft", "energy_above_hull_meV_per_atom": 46}, "notes_on_the_results": {"notes": ["The valence top has only 14% of its weight at A, unlike an end member's, so the gap counts as neither direct nor indirect. It may be narrower in a larger cell.", "The gap with spin–orbit coupling has no value, since the valence top's levels lie 0.18 eV apart in this cell, and the coupling moves them differently. Taken as it stands, the coupling's change of −0.13 eV would give 0.83 eV.", "The bowing has no value, since SnTe2 has no gap in this structure.", "Among measured and predicted phases the hull is of SnS2 (P-3m1), Sn3Te4 (R-3m) and Te, and lies 13 meV per atom below the end members in this structure, from which the mixing energy is taken.", "The structure is the supercell's average, in SnS2's symmetry, and the atoms lie up to 0.36 Å from its sites. A learned potential took the relaxation's first steps, and DFT finished it.", "The formation energy is relative to grey Sn, orthorhombic S₈ and trigonal Te."]}, "run_times": {"this_property": ["The learned potential PET-MAD, first guess at the structure, which DFT may not use, 2 runs (3 atoms): 9 to 13 s each on 4 vCPUs (Intel Xeon).", "r²SCAN+rVV10 single point, 2 runs (3 atoms): 8 s (108 k-points) and 10 s (144 k-points, spin-polarised) on 4 vCPUs (AMD EPYC 7R43).", "r²SCAN+rVV10 relaxation, 2 runs (3 atoms): 5 s (144 k-points, 7 steps) and 12 s (700 k-points, 4 steps) on 4 vCPUs (Intel Xeon).", "r²SCAN+rVV10 single point with band energies, 3 runs (3 atoms, 196 k-points): from 3 s (bands at 15 k-points) to 5 s (bands at 127 k-points) on 4 vCPUs (Intel Xeon 6975P-C), summing to 12 s.", "r²SCAN+rVV10+SOC single point with band energies (3 atoms, 108 k-points, bands at 12 k-points): 4 s on 4 vCPUs (Intel Xeon 6975P-C).", "r²SCAN+rVV10 single point, 5 runs (3 atoms): from 6 s (450 k-points, light settings) to 9 s (216 k-points) on 4 vCPUs (Intel Xeon), summing to 39 s.", "r²SCAN+rVV10 relaxation (3 atoms, 450 k-points, 10 steps): 18 s on 4 vCPUs (Intel Xeon).", "r²SCAN+rVV10 relaxation, 2 runs: 23 s (3 atoms, 2,560 k-points, 9 steps) and 3.3 min (81 atoms, 2×2×2 k-mesh, 7 steps) on 16 vCPUs (Intel Xeon).", "r²SCAN+rVV10 single point with band energies, 2 runs (3 atoms): 4 s (27 k-points, bands at 7 k-points) and 15 s (450 k-points, bands at 258 k-points) on 4 vCPUs (Intel Xeon).", "r²SCAN+rVV10 single point with band energies (81 atoms, 1 k-point, bands at 14 k-points): 89 s on 16 vCPUs (Intel Xeon).", "The learned potential PET-MAD, relaxations of the shaken end members, with the choice of their supercell (81 atoms): 31 s on 4 vCPUs (Intel Xeon).", "HSE06 single point with band energies, 3 runs (3 atoms, bands at 7 k-points): from 12 s (27 k-points) to 27 s (196 k-points) on 16 vCPUs (Intel Xeon), summing to 52 s.", "icet and the learned potential PET-MAD, search for a special quasirandom structure, and its relaxation to start DFT from (81 atoms): 42 s on 4 vCPUs (Intel Xeon).", "r²SCAN+rVV10+SOC single point with band energies (3 atoms, 27 k-points, bands at 7 k-points): 7 s on 4 vCPUs (Intel Xeon).", "r²SCAN+rVV10+SOC single point with band energies (81 atoms, 1 k-point, bands at 2 k-points): 1.8 min on 16 vCPUs (Intel Xeon).", "HSE06 single point with unfolded bands (81 atoms, 1 k-point, bands at 6 k-points): 54 min on 16 vCPUs (Intel Xeon).", "Together these used 17 vCPU-hours.", "Of these, the runs added for a random alloy's supercell (methods run: a learned potential, r²SCAN+rVV10, HSE06, r²SCAN+rVV10+SOC) used 17 vCPU-hours.", "A calculation may also rest on runs that weren't added for it.", "Its runs, timed or not, include those on its pure end members."]}}